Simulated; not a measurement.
{"formula": "Ir2AuSn4", "space_group": "R-3m", "property": "plasma frequency and Fermi velocity", "method": {"name": "r²SCAN", "program": "The DFT code and BoltzTraP2 26.3.1", "known_error": "In our tests on 28 metals, its plasma frequencies missed the measured ones by 13% in the median and were mostly too high, most of all in the magnets Fe and FeSn, at 1.7 and 2.6 times the measured."}, "notes": ["BoltzTraP2 interpolated the bands from 144 irreducible k-points. The sums over the Fermi surface are at 300 K, without spin–orbit coupling. The plasma frequency is Drude's, unscreened. All electrons are taken to have one mean free path λ, which isn't calculated. Correlations that make electrons heavier are left out."], "values": {"plasma_frequency_eV": 5.58, "rms_fermi_velocity_1e5_m_per_s": 8.37, "resistivity_times_mean_free_path_1e-16_ohm_m2": 13.5, "lowest_plasma_frequency_eV": 3.81, "highest_plasma_frequency_eV": 6.28, "resistivity_times_mean_free_path_along_best_axis_1e-16_ohm_m2": 10.8, "resistivity_times_mean_free_path_along_worst_axis_1e-16_ohm_m2": 26.8}, "structure": {"cell": {"a": 4.284, "c": 28.07}, "sites": [["Ir", "6c", 0, 0, 0.0986], ["Au", "3a", 0, 0, 0], ["Sn", "6c", 0, 0, 0.1985], ["Sn", "6c", 0, 0, 0.388]], "relaxed_in": "r²SCAN", "starting_structure": "a calculated one from the Alexandria database"}, "ground_state": {"method": "r²SCAN", "program": "dft", "energy_above_hull_meV_per_atom": 9, "magnetic_order": "none"}, "notes_on_the_results": {"notes": ["The plasma frequency is 6.28 eV in the ab plane and 3.81 along c, with a root mean square of 5.58. On their own k-mesh, these sums have 0.36 states per eV and atom at the Fermi level.", "The resistivity times λ is 10.8 × 10⁻¹⁶ Ω m² in the ab plane and 26.8 along c, with a harmonic mean of 13.5."]}, "run_times": {"this_property": ["r²SCAN single point with band energies, 2 runs (7 atoms, 392 k-points): 17 s (bands at 66 k-points) and 20 s (bands at 144 k-points) on 4 vCPUs (AMD EPYC).", "r²SCAN single point with band energies (7 atoms, 392 k-points, bands at 320 k-points): 18 s on 16 vCPUs (AMD EPYC).", "BoltzTraP2, band interpolation and Boltzmann transport, 2 runs (7 atoms, 6 bands): 9 s (66 irreducible k-points) and 10 s (144 irreducible k-points) on 4 vCPUs (AMD EPYC).", "Together these used 8.5 vCPU-minutes."]}}